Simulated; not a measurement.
{"formula": "Cu2PdSiS4", "space_group": "I-42m", "property": "optical response and colour of a metal", "method": {"name": "r²SCAN", "program": "dft", "known_error": "In our tests on 21 metals, its reflectance near 633 nm missed the measured one by 4 percentage points in the median, but by 19 to 28 in copper, TiN and AuAl₂, and in an earlier test by 38 in VN."}, "notes": ["The spectrum is that of independent particles, without local fields or spin–orbit coupling. The free electrons' damping isn't calculated, but taken as 0.1 eV. The transitions between bands are smeared by 0.1 eV, and their lifetimes, which would smooth peaks and dips, are left out.", "A reflectance is a flat surface's at normal incidence, and the colour is that of its mirror reflection in daylight. They and ε are means over polarisations. The film is free-standing and has that mean ε, and the sunlight is AM1.5G. The sphere is far smaller than the wavelength, and a value for a range is a mean over photon energy. The dip is the lowest clear local minimum from 390 to 750 nm, and its place is only rough.", "r²SCAN puts the filled d bands of Cu too high, so any transitions from them begin too low, in a true metal by some tenths of an eV.", "The lowest plasmon is taken as the first energy at which ε₁ rises through zero with an ε₂ under 2, or under 5 if that zero is sharp. The strongest peak of energy loss can lie far higher."], "values": {"unscreened_plasma_energy_of_free_electrons_eV": 1.87, "least_unscreened_plasma_energy_over_polarisations_eV": 1.5, "polarisation_of_plasmon_and_onset": "across c", "lowest_plasmon_eV": 1.89, "interband_onset_eV": null, "width_of_clear_window_above_plasmon_eV": 0.0, "reflectance_percent": {"450 nm": 14, "550 nm": 11, "633 nm": 8, "650 nm": 14}, "permittivity_at_633_nm": {"ε1": 0.87, "ε2": 1.4}, "dip_in_reflectance": {"wavelength_nm": 610, "reflectance_percent": 5}, "interband_ε2": {"0.5 eV": 31, "0.75 eV": 24, "1 eV": 16, "1.25 eV": 7.4, "1.5 eV": 6.4, "2 eV": 1.2, "3 eV": 0.3, "5 eV": 9.2}, "colour_CIELAB": {"L*": 38, "a*": -6, "b*": -12, "C*": 13}, "sunlight_absorbed_by_an_opaque_piece_percent": 65, "daylight_through_a_10_nm_film_percent": 87, "width_of_hyperbolic_range_eV": 0.0, "absorption_of_a_small_sphere_in_water_um2_per_um3": {"400 to 700 nm": 8.1, "700 to 1350 nm": 20}, "mean_interband_ε2_from_800_to_2500_nm": 16}, "structure": {"cell": {"a": 5.411, "c": 9.807}, "sites": [["Cu", "4d", 0, 0.5, 0.25], ["Pd", "2a", 0, 0, 0], ["Si", "2b", 0, 0, 0.5], ["S", "8i", 0.2296, 0.2296, 0.3766]], "relaxed_in": "r²SCAN", "starting_structure": "a calculated one from the Alexandria database"}, "ground_state": {"method": "r²SCAN", "program": "dft", "energy_above_hull_meV_per_atom": 88, "magnetic_order": "none"}, "notes_on_the_results": {"notes": ["The free electrons' plasma energy is 1.87 eV (2.0 across c and 1.5 along c). The plasmon is given for light polarised across c, where the crystal conducts best. With the transitions between bands, the lowest plasmon lies at 1.89 eV, where that polarisation's ε₁ rises through zero and ε₂, with the free electrons' part, is 1.7. By axis, the lowest plasmons are: 1.89 eV across c and 1.85 eV (a zero at 0.31 eV is too damped) along c.", "Up to 8 eV, the mean ε₂ of the transitions between bands has local peaks of 1.6 at 2.5 eV and 12 at 4.6 eV. For light polarised across c, the ε₂ of the transitions between bands is already over 1 at 0.3 eV, the lowest energy that is looked at, so no onset is given. But it falls under 1 higher up. Counting only energies below 5 eV, it stays there longest from 2.74 eV, and that stretch ends at 3.16 eV. It is over 1 at the plasmon, so no clear window, in which it would stay under 1, opens there.", "Between 0.5 and 5 eV, a small sphere of it in water absorbs with its most prominent peak at 1.73 eV, where its cross-section for each volume is 42 μm² per μm³ and ε is −1.8 + 3.4i for the polarisation that absorbs most. The sphere's plasmon needs ε₁ near −3.5 and a small ε₂.", "From 0.31 eV to 0.84 eV, ε₁ is negative for one polarisation and positive for another. But to count as hyperbolic it has to be larger in size than ε₂ in both, and no such range is 0.05 eV wide. Within that stretch it comes nearest at 0.64 eV, where ε is −15 + 26i across c and 15 + 25i along c."]}, "run_times": {"this_property": ["r²SCAN single point with independent-particle optics (8 atoms, 432 k-points, 91 bands, k·p interpolation between the k-points): 87 s on 4 vCPUs (Intel Xeon)."]}}